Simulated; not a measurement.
{"formula": "Er2S3", "space_group": "P2_1/m", "property": "relaxed structure and ground state", "method": {"name": "optB88-vdW", "program": "VASP 6.6.1", "in_general": "The crystal is relaxed with density functional theory in VASP, a plane-wave PAW code, using optB88-vdW, a nonlocal van der Waals functional, with spin. DFT starts from a learned potential's guess (PET-MAD or PET-OMat) where that lies near the starting structure, and from the starting structure too where the guess goes far. A few collinear magnetic orders are tried wherever a moment survives, and the relaxation keeps the starting symmetry unless such an order lowers it. All this is at 0 K, for perfectly ordered crystals, without zero-point energy, spin–orbit coupling or a Hubbard U. VASP gives the energies, forces and stresses, and our own optimiser moves the atoms and the cell, with the stress corrected for the finite cutoff.", "caveats": ["Holding 4f in the core can leave false steps in formation energy against La and Lu, which keep it in the valence. We haven't measured them in optB88-vdW. A frozen 4f shell overstates the lanthanides' contraction. In our r²SCAN tests against measured cells, insulators' volumes were typically 2% too large with Pr or Nd and 1 to 2% too small with Dy to Tm, against 0.5% too large with Y, La or Lu.", "Our PAW files hold the 4f electrons of Er in the core, as those of a trivalent ion, so its 4f moments and levels are left out unless a method treats that shell by name."]}, "notes": ["Er is calculated as trivalent, with its 4f electrons held in the core, so their moment and levels are left out.", "Holding 4f in the core can leave false steps in formation energy against La and Lu, which keep it in the valence. We haven't measured them in optB88-vdW. A frozen 4f shell overstates the lanthanides' contraction. In our r²SCAN tests against measured cells, insulators' volumes were typically 2% too large with Pr or Nd and 1 to 2% too small with Dy to Tm, against 0.5% too large with Y, La or Lu."], "structure": {"cell": {"a": 10.09, "b": 3.97, "c": 17.513, "beta": 98.65}, "sites": [["Er", "2e", 0.0134, 0.25, 0.101], ["Er", "2e", 0.3111, 0.25, 0.4792], ["Er", "2e", 0.3122, 0.25, 0.7792], ["Er", "2e", 0.3757, 0.25, 0.0701], ["Er", "2e", 0.6701, 0.25, 0.7186], ["Er", "2e", 0.9506, 0.25, 0.385], ["S", "2e", 0.1335, 0.25, 0.9685], ["S", "2e", 0.1797, 0.25, 0.3176], ["S", "2e", 0.2331, 0.25, 0.6269], ["S", "2e", 0.4464, 0.25, 0.9246], ["S", "2e", 0.4931, 0.25, 0.2324], ["S", "2e", 0.5476, 0.25, 0.5763], ["S", "2e", 0.7893, 0.25, 0.8686], ["S", "2e", 0.8635, 0.25, 0.2179], ["S", "2e", 0.885, 0.25, 0.5328]], "relaxed_in": "optB88-vdW", "starting_structure": "a measured one from the Crystallography Open Database", "before_relaxation": {"space_group": "P2_1/m", "cell": {"a": 10.072, "b": 3.976, "c": 17.389, "beta": 98.66}, "sites": [["Er", "2e", 0.0132, 0.25, 0.1014], ["Er", "2e", 0.311, 0.25, 0.4794], ["Er", "2e", 0.313, 0.25, 0.7796], ["Er", "2e", 0.3755, 0.25, 0.07], ["Er", "2e", 0.6705, 0.25, 0.7188], ["Er", "2e", 0.9508, 0.25, 0.3849], ["S", "2e", 0.1331, 0.25, 0.9685], ["S", "2e", 0.1795, 0.25, 0.3171], ["S", "2e", 0.2321, 0.25, 0.6269], ["S", "2e", 0.4474, 0.25, 0.9244], ["S", "2e", 0.4925, 0.25, 0.2323], ["S", "2e", 0.5481, 0.25, 0.5762], ["S", "2e", 0.7892, 0.25, 0.8688], ["S", "2e", 0.863, 0.25, 0.2176], ["S", "2e", 0.8847, 0.25, 0.5335]]}}, "values": {"volume_Å3_per_atom": 23.12, "density_g_per_cm3": 6.19, "formation_energy_eV_per_atom": -2.237, "band_gap_eV": 1.46, "least_direct_gap_eV": 1.46, "magnetic_order_without_4f_moments": "none"}, "measured": ["Measured at an unlisted temperature: a = 10.072 Å, b = 3.976 Å, c = 17.389 Å and β = 98.66° (Journal of Alloys and Compounds 323, 91, 2001; COD 1526828). The relaxed volume is 0.7% larger. In the measured cell, the relaxed fractional coordinates put every atom within 0.02 Å of its measured place."], "notes_on_the_results": {"notes": ["Relaxed Er₂S₃: space group P2_1/m, 30 atoms in the primitive cell, 23.12 Å³ per atom, 6.19 g/cm³", "Neighbours: Er1 and Er3 have 6 S at 2.66 to 2.82 Å [ErS₆ octahedron, angles 77 to 108°]. Er2, Er4 and Er6 have 7 S at 2.67 to 2.94 Å. Er5 has 6 S at 2.61 to 2.80 Å [ErS₆ octahedron, angles 84 to 98°]. S1, S2, S3 and S8 have 4 Er at 2.63 to 2.94 Å. S4 and S6 have 4 Er at 2.61 to 2.75 Å. S5 and S7 have 5 Er at 2.72 to 2.91 Å. S9 has 5 Er (1 at 2.77, 2 at 2.79 and 2 at 2.84 Å). The shortest Er–Er distance is 3.76 Å.", "Formation energy: −2.237 eV per atom, from hcp Er (space group P6_3/mmc) and orthorhombic S₈ (space group Fddd).", "Magnetism: no moments survive from a start with parallel spins. Er's 4f moment is left out, since its 4f electrons are held in the core.", "Band gap (optB88-vdW): 1.46 eV, direct, at Γ."]}, "run_times": {"this_calculation": ["The learned potential PET-OMat, first guess at the structure, which DFT may not use (30 atoms): 8 s on 4 vCPUs (Intel Xeon).", "VASP, optB88-vdW single point, 2 runs (30 atoms): 3.1 min (30 k-points) and 3.5 min (8 k-points, spin-polarised, light settings) on 32 vCPUs (AMD EPYC).", "The learned potential PET-OMat, finite-difference Hessian to precondition DFT's relaxation (30 atoms): 10 s on 4 vCPUs (Intel Xeon).", "VASP, optB88-vdW relaxation (30 atoms, 8 k-points, 3 steps): 14 min on 32 vCPUs (AMD EPYC).", "VASP, optB88-vdW single point with band energies (30 atoms, 16 k-points, bands at 57 k-points): 7.4 min on 32 vCPUs (AMD EPYC).", "Together these used 15 vCPU-hours."]}}